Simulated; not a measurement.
{"formula": "CuGaSeS", "space_group": "I2_12_12_1", "property": "point defect", "of": {"defect": "S vacancy"}, "method": {"name": "DD-RSH-CAM supercell at one k-point, with the atoms held where r²SCAN left them after a search in PBEsol, and corrected for its size", "program": "VASP 6.6.1, with our DFT code for the band gap and the permittivities, and pydefect 0.10.1 for the correction", "known_error": "Seven anion vacancies' levels were 0.2 eV from measured ones on average."}, "notes": ["Charges from +2 to −2 were calculated, in a supercell of 48 atoms whose images lie 10.2 Å apart. There, at one mean-value k-point, away from Γ, VASP relaxed 13 defect structures with PBEsol, and then, with r²SCAN, the best at each charge that the defect held. A relaxation stops, often at its first step in the second functional, once it is predicted to gain under 4 meV more in the first or 8 meV in the second, and that gain is counted. One that runs out of steps may have up to 50 meV left. The size correction (after Kumagai and Oba) uses a static permittivity of 10.4 to 11.2 by axis.", "The remaining notes are on the crystal's structure and ground state.", "r²SCAN puts Cu's and Ag's filled d levels too high, so such a compound's gap is typically 0.6 to 1.1 eV too narrow, and can close."], "caution": "Some of these results are doubtful; see the notes after them.", "values": {"host_band_gap_eV": 2.3, "stable_charges": null, "transition_levels": [{"charges": "+2/0", "above_valence_band_eV": null, "below_conduction_band_eV": null}, {"charges": "0/-2", "above_valence_band_eV": null, "below_conduction_band_eV": null}]}, "structure": {"cell": {"a": 5.437, "b": 5.477, "c": 10.821}, "sites": [["Cu", "4c", 0, 0.25, 0.1101], ["Ga", "4c", 0, 0.25, 0.6216], ["Se", "4a", 0.7593, 0, 0.25], ["S", "4b", 0.25, 0.9949, 0]], "relaxed_in": "r²SCAN", "starting_structure": "a calculated one from the Materials Project"}, "ground_state": {"method": "r²SCAN", "program": "our DFT code", "energy_above_hull_meV_per_atom": 8, "magnetic_order": "none"}, "notes_on_the_results": {"notes": ["VASP then ran DD-RSH-CAM on six of the defect's structures and on the perfect cell, with the atoms held. Those are the states that were stable in r²SCAN or might become so, and the hybrid hasn't tested any other charge. The valence-band top is the perfect cell's highest level, moved by r²SCAN's step from its k-point to the true top, and the gap of 2.3 eV is DD-RSH-CAM's by our DFT code. DD-RSH-CAM's share of exact exchange falls from 100% at short range to 12% at long range, which is the inverse of the crystal's electronic permittivity, and is half way between at 0.4 Å. In our tests DD-RSH-CAM gives Cu₂O its measured gap, but makes those of CuCl, CuBr and CuI 0.5 to 0.8 eV too wide.", "The study in r²SCAN has these doubts. At a charge of −1 the search missed a lower structure, that of the next charge, so its energy and levels aren't settled. That charge may be the lowest in mid-gap, so the energy there isn't settled. A separate search, for the crystal's doping limits, found this defect lower, with a formation energy at the valence-band top of 3.00 eV at a charge of −1. So which charges are stable isn't settled, nor is any level or energy that this undercuts. The hybrid ran only on its structures, so a level beside a charge of 0, −1 and −2 isn't settled here either.", "As the Fermi level rises through the gap, the defect's charge seems to go from +2 to 0, then −2. (+2/0) isn't settled, and came out 0.52 eV above the valence-band top and 1.79 eV below the conduction-band bottom. It takes more than one electron at once (negative U), and there the charge +1 lies 1.19 eV higher. (0/−2) isn't settled, and came out 1.90 eV above the valence-band top and 0.40 eV below the conduction-band bottom. It takes more than one electron at once (negative U), and there the charge −1 lies 0.23 eV higher.", "Counting from the valence-band top, the study from r²SCAN's energies, in HSE06's gap of 1.7 eV, has (+2/0) at 0.19 eV; (0/−2) at 1.42 eV. That puts (+2/0) 1.56 eV and (0/−2) 0.32 eV below HSE06's conduction-band bottom. Not all of that study's levels are settled.", "At a charge of +2, its 2 nearest Cu (at first 2.28 Å away) move about 0.65 Å outwards, and its 2 nearest Ga (at first 2.32 Å away) move about 0.7 Å outwards. At a charge of 0, its 2 nearest Cu (at first 2.28 Å away) move about 0.6 Å outwards, and its 2 nearest Ga (at first 2.32 Å away) move about 0.45 Å inwards. At a charge of −2, its 2 nearest Cu (at first 2.28 Å away) move about 0.7 Å inwards, and its 2 nearest Ga (at first 2.32 Å away) move about 0.45 Å inwards."]}, "run_times": {"this_property": ["Our DFT code, r²SCAN DFPT permittivity and Born charges with their ground state (8 atoms, 128 k-points, 10×10×10 k-mesh for the density and further k-points of its own for the field's response): 82 s on 16 vCPUs (AMD EPYC).", "Our DFT code, RPA@r²SCAN dielectric matrix at one q-point with its ground state (8 atoms, 4 k-points, 672 empty bands, 150 eV screening cutoff): 14 s on 16 vCPUs (AMD EPYC).", "Our DFT code, DD-RSH-CAM single point (8 atoms, 5×5×5 k-mesh): 95 s on 16 vCPUs (AMD EPYC).", "Our DFT code, DD-RSH-CAM's screened stand-in single point with band energies (8 atoms, 5×5×5 k-mesh, bands at 1 k-point): 87 s on 16 vCPUs (AMD EPYC).", "Our DFT code, r²SCAN single point (8 atoms, 72 k-points): 7 s on 4 vCPUs (Intel Xeon 6975P-C).", "Our DFT code, HSE06 single point with band energies (8 atoms, 5×5×5 k-mesh, bands at 1 k-point): 80 s on 16 vCPUs (AMD EPYC).", "Our DFT code, r²SCAN single point with band energies (8 atoms, 128 k-points, bands at 4 k-points): 19 s on 4 vCPUs (AMD EPYC).", "Our DFT code, r²SCAN DFPT Γ-point phonons, permittivity and Born charges with their ground state (8 atoms, 128 k-points, 10×10×10 k-mesh for the density and further k-points of its own for the field's response): 81 s on 16 vCPUs (AMD EPYC).", "pydefect, finite-size charge corrections, 22 runs: 2 to 3 s each on 4 vCPUs, summing to 51 s.", "Its runs, timed or not, include those on the perfect crystal, and the semilocal search for the defect's structures."]}}